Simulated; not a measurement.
{"formula": "C2H8AgAsF6N2", "space_group": "Pnma", "property": "band gap", "method": {"name": "HSE06, without phonons or spin–orbit coupling, but for the values that name the coupling", "program": "dft"}, "values": {"band_gap_eV": 4.16, "gap_type": "direct", "valence_top_at": "Γ", "conduction_bottom_at": "Γ", "least_direct_gap_eV": 4.16, "band_gap_with_spin_orbit_eV": 4.14}, "structure": {"cell": {"a": 9.946, "b": 10.527, "c": 7.768}, "sites": [["Ag", "4c", 0.16, 0.25, 0.0952], ["C", "8d", 0.0717, 0.5212, 0.9843], ["As", "4c", 0.0214, 0.25, 0.5477], ["N", "8d", 0.164, 0.0469, 0.1005], ["H", "8d", 0.0796, 0.6242, 0.0034], ["H", "8d", 0.1004, 0.5001, 0.8515], ["H", "8d", 0.1447, 0.019, 0.2234], ["H", "8d", 0.2595, 0.0189, 0.0739], ["F", "4c", 0.1012, 0.25, 0.7465], ["F", "4c", 0.4422, 0.25, 0.1524], ["F", "8d", 0.089, 0.6329, 0.3809], ["F", "8d", 0.1318, 0.1331, 0.4749]], "relaxed_in": "r²SCAN+rVV10", "starting_structure": "a measured one from the Crystallography Open Database"}, "ground_state": {"method": "r²SCAN+rVV10", "program": "dft", "energy_above_hull_meV_per_atom": 149, "band_gap_eV": 2.97, "magnetic_order": "none"}, "notes_on_the_results": {"notes": ["The gap with spin–orbit coupling is HSE06's, less the 0.02 eV that the coupling takes from the gap in r²SCAN on this structure.", "The remaining notes are on the crystal's structure and ground state.", "Its volume ends 6% smaller than in the measured structure from which it began. The calculation leaves out thermal and zero-point expansion."], "on_the_method": {"known_error": "In our tests on ten ionic halides to which it gave 4 to 6 eV, HSE06 was 1.1 to 2.6 eV narrower than the measured band gap."}}, "run_times": {"this_property": ["HSE06 single point with band energies (80 atoms, 12 k-points, bands at 6 k-points): 50 s on 32 vCPUs (AMD EPYC).", "r²SCAN single point, 2 runs (80 atoms): 12 s (3×3×3 k-mesh) and 22 s (54 k-points) on 16 vCPUs (AMD EPYC).", "r²SCAN single point with band energies, 2 runs (80 atoms, 3×3×3 k-mesh): 17 s (bands at 9 k-points) and 38 s (bands at 47 k-points) on 16 vCPUs (AMD EPYC).", "r²SCAN+SOC single point with band energies (80 atoms, 3×3×3 k-mesh, with a search for the band edges over many further k-points): 56 s on 16 vCPUs (AMD EPYC).", "Together these used 65 vCPU-minutes.", "Of these, the runs added for a study of the band edges with spin–orbit coupling (methods run: r²SCAN, r²SCAN+SOC) used 39 vCPU-minutes.", "A calculation may also rest on runs that weren't added for it."]}}